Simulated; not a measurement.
{"formula": "LaVO3", "space_group": "Imma", "property": "relaxed structure and formation energy", "method": {"name": "r²SCAN+U (U = 1 eV on V)", "program": "dft", "known_error": "On oxides and halides with a U in our tests, it missed measured formation enthalpies by 0.03 eV per atom and volumes by 1% on average. Its competing phases and elements may have used any of our builds. Put on one zero, their energies agreed within 0.13 meV per atom in nine of ten, but about one magnetic run in fifty ended in another state."}, "notes": ["A learned potential took the relaxation's first steps, and DFT finished it. No distortion of lower symmetry was looked for, except any that an order of spins or orbitals brings, so the crystal may be unstable against one.", "The hull is built from a list of measured and predicted phases of these elements, in the same method. Most of those were relaxed by a learned potential and then loosely by DFT, which in a few left the potential's cell as it was.", "The energies of the metals with a U, and of O₂, F₂ and Cl₂, each have a shift that is fitted to measured formation enthalpies.", "A label such as O1 counts that element's sites, in the structure's order.", "The formation energy is relative to double hcp La, V's fitted energy and O₂'s fitted energy.", "Its gap is called direct or indirect in the zone of the magnetic cell, which is twice as large as the crystal's primitive cell and folds its bands.", "In our tests on oxides, the gap in r²SCAN with a U missed measured ones by 0.5 eV on average, and was about as often too wide as too narrow.", "r²SCAN+U can choose the wrong magnetic order, or give one to a crystal that really has none.", "With a U, an order of the d orbitals can distort a crystal far more than it really does."], "caution": "Some of these results are doubtful; see the notes after them.", "structure": {"cell": {"a": 5.458, "b": 7.947, "c": 5.582}, "sites": [["La", "4e", 0, 0.25, 0.4954], ["V", "4a", 0, 0, 0], ["O", "4e", 0, 0.25, 0.9188], ["O", "8g", 0.25, 0.0452, 0.25]], "relaxed_in": "r²SCAN+U (U = 1 eV on V)", "before_relaxation": {"source": "a calculated one from the Open Quantum Materials Database", "space_group": "R-3c", "cell": {"a": 5.591, "c": 13.566}, "sites": [["La", "6a", 0, 0, 0.25], ["V", "6b", 0, 0, 0], ["O", "18e", 0.4246, 0, 0.25]]}}, "values": {"formation_energy_eV_per_atom": -3.262, "energy_above_hull_meV_per_atom": 0, "band_gap_eV": 1.17, "gap_is_direct": false, "least_direct_gap_eV": 1.23, "density_g_per_cm3": 6.53, "volume_Å3_per_atom": 12.11, "magnetic_order": "antiferromagnetic", "kind_of_order_is_decided_in_this_method": true, "net_moment_μB_per_formula_unit": 0.0, "dimensions_of_bonding": 3, "is_polar": false, "nearest_neighbours_Å": {"V–O": 1.98, "La–O": 2.36}, "neighbours": {"La": "11 O at 2.36 to 3.06 Å [1 more O at 3.22 Å]", "V": "6 O (4 at 1.98 and 2 at 2.04 Å) [VO₆ octahedron, angles 87 to 93°]", "O1": "2 V at 2.04 Å (154° apart) and 3 La (1 at 2.36 and 2 at 2.77 Å)", "O2": "2 V at 1.98 Å (159° apart) and 4 La (2 at 2.53 and 2 at 3.06 Å)"}, "shortest_distances_of_other_pairs_Å": {"La–V": 3.38, "La–La": 3.87, "V–V": 3.9}, "lowest_mixture_of_other_formulas": [{"formula": "La11V12O36", "space_group": "P1", "share_of_atoms": 0.908, "formation_energy_eV_per_atom": -3.21, "structure_is_from": "the Materials Project"}, {"formula": "La2O3", "space_group": "P-3m1", "share_of_atoms": 0.077, "formation_energy_eV_per_atom": -3.771, "structure_is_from": "the Materials Project"}, {"formula": "V", "share_of_atoms": 0.015}], "energy_above_that_mixture_meV_per_atom": -58}, "measured": ["Measured on LaVO3 (Pnma): optical gap 1.0 eV (indirect absorption edge, approximate).", "Measured on LaVO3 (Pnma): optical gap 1.1 eV (at an unstated temperature).", "Measured on LaVO3 (Pnma): volume 12.11 Å³/atom (diffraction).", "Measured on LaVO3 (Pnma): volume 12.08 Å³/atom (diffraction)."], "notes_on_the_results": {"notes": ["The crystal's relaxation began in space group R-3c with 10 atoms in the primitive cell, and didn't keep that symmetry.", "Through its 11 O, La shares faces with 4 La and 6 V, edges with 2 La and 2 V, and corners with 10 La. Through its 6 O, V shares faces with 6 La, edges with 2 La, and corners with 6 V (V–O–V 154 to 159°).", "Another structure of this formula, a measured one (COD 1008645) in space group Pnma, lies 2 meV per atom below the crystal, which counts as a tie, and has nearly the same volume.", "The lowest calculated mixture of competing phases rests on the fitted energy of V, with which that metal's compounds are usually off by 0.1 eV for each of its atoms, and seldom by over 0.3. Alloys and other metal-rich compounds of V are left out in r²SCAN+U, and one of them might lower the mixture.", "Occupations of the d shells' natural orbitals, out of 1 for each spin, with U = 1 eV on V: V, majority 0.96, 0.95, 0.26, 0.24, 0.19 and minority 0.22, 0.21, 0.11, 0.09, 0.08.", "The electrons with a U may settle in several states, and this is the lowest that a search found in this cell. The orbitals with a U have less symmetry than the starting structure, and the atoms were free to follow."]}, "run_times": {"relaxation_and_ground_state": ["The learned potential PET-OMat, first guess at the structure, which DFT may not use (10 atoms): 9 s on 4 vCPUs (Intel Xeon).", "r²SCAN+U single point, 9 runs: from 8 s (10 atoms, 4×4×4 k-mesh, spin-polarised) to 14 s (10 atoms, 144 k-points, spin-polarised, light settings) on 4 vCPUs (AMD EPYC), summing to 1.7 min.", "r²SCAN+U single point, 8 runs (spin-polarised): from 9 s (10 atoms, 144 k-points, light settings) to 18 s (20 atoms, 72 k-points, light settings) on 16 vCPUs (AMD EPYC), summing to 1.9 min.", "r²SCAN+U search for the lowest filling of the orbitals, 3 runs (spin-polarised, light settings): from 15 s (20 atoms, 18 k-points) to 71 s (10 atoms, 3×3×3 k-mesh) on 4 vCPUs (AMD EPYC), summing to 1.9 min.", "r²SCAN+U relaxation, 6 runs (spin-polarised): from 8 s (10 atoms, 144 k-points, 2 steps) to 31 s (20 atoms, 36 k-points, 7 steps) on 16 vCPUs, summing to 2.0 min.", "r²SCAN+U single point with band energies, 2 runs (20 atoms, 150 k-points, spin-polarised): 10 s (bands at 15 k-points) and 21 s (bands at 72 k-points) on 16 vCPUs (AMD EPYC).", "Together these used 87 vCPU-minutes."]}}